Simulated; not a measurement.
{"material": "amorphous Hf₇₄Sr₂₆ oxide", "family": "amorphous high-κ oxides", "design": {"base": "Hf", "second": "Sr", "second_percent": 26, "third": null, "third_percent": 0, "fourth": null, "fourth_percent": 0, "nitrogen": 0}, "nominal_atomic_percent": {"Hf": 27.01, "O": 63.5, "Sr": 9.49}, "method": "One cell of this glass, which learned potentials quenched from the melt and DFT then relaxed. One cell's values scatter about the glass's. Springs kept the hot anions from pairing. So fast a quench leaves more disorder than a real glass has, and the composition may really crystallise or unmix. VASP then calculated the cells in r²SCAN+rVV10 at one k-point, without spin. A cell counts as relaxed if no force is over 0.15 eV/Å. A learned potential proposes how the ions follow a strain or a field, and directions in which it slides are pinned. That can leave one cell's modulus a fifth too high. The moduli are Voigt's averages, an upper bound. Neighbours are counted within 1.32 times the cation's usual distance to its three nearest anions, and their means are over the cations. The mean bond length averages each kind of bond's median. The formation energy is from the elements' crystals and molecules, whose runs had their own cutoff and k-meshes, with no correction. The electrons' responses are plain r²SCAN's. The spectrum is of independent electrons on a finer mesh, with the empty bands raised by HSE06's shift. Tauc's line is fitted where α is 30,000 to 200,000 per cm, and no gap is given where it ends well below the cells' lowest transitions. The index is at 633 nm, from ε∞ in a finite field, with that spectrum's dispersion.", "check_against_measurements": {"summary": "Against measurements on dense films and bulk glasses of oxides and oxynitrides, this method's mean error, and its root-mean-square error in a change, were: density 1% low and 5% (45 cases); Young's modulus 18% low and 21% (29 cases); index 1% high and 3% (34 cases); dielectric constant κ 3% low and 37% (76 cases); Tauc gap 13% low and 23% (31 cases, and 1 with no value). Over amorphous materials of all sorts, they were 1% high and 2% for 50 bond lengths, and 1% high and 13% for 53 coordination numbers. No formation energy or thermal conductivity was compared.", "properties": {"density": {"bar": "met", "least_change_taken_as_resolved": "12%"}, "Young's modulus": {"bar": "missed, with an error in a change of 21% (23% among films), against a bar of 11% and 64% for predicting no change", "least_change_taken_as_resolved": "26%"}, "refractive index": {"bar": "missed, with an error in a change of 4.1% among films, against a bar of 3.5% and 19% for predicting no change", "least_change_taken_as_resolved": "7%"}, "dielectric constant κ": {"bar": "missed, with an error in a change of 37% (45% among films), against a bar of 15% and 90% for predicting no change", "least_change_taken_as_resolved": "57%"}, "Tauc gap": {"bar": "missed, with an error in a change of 23%, against a bar of 9% and 39% for predicting no change", "least_change_taken_as_resolved": "26%"}, "mean bond length": {"bar": "missed, with an error in a change of 2.7% among films, against a bar of 2% and 22% for predicting no change", "least_change_taken_as_resolved": "4%"}, "mean coordination number": {"bar": "missed, with an error in a change of 13% (15% among films), against a bar of 10% and 69% for predicting no change", "least_change_taken_as_resolved": "17%"}}}, "atoms_in_the_cell": {"Hf": 27, "O": 64, "Sr": 10}, "density_g_per_cm3": 7.751, "youngs_modulus_gpa": 105.035, "mean_coordination": 6.216, "mean_bond_length_angstrom": 2.238, "formation_energy_ev_per_atom": -3.622, "bulk_modulus_gpa": 107.22, "shear_modulus_gpa": 39.288, "failures": [], "structure_from_the_learned_potential": {"cubic_cell_side_angstrom": 11.319, "positions_angstrom": {"Hf": [[10.757, 7.477, 8.579], [4.327, 8.77, 1.6], [0.74, 10.383, 7.557], [7.566, 8.899, 7.317], [2.08, 6.577, 2.368], [5.768, 2.28, 10.871], [4.939, 6.982, 7.635], [2.703, 4.179, 9.012], [8.202, 5.181, 0.713], [11.201, 0.48, 3.037], [10.43, 7.073, 5.533], [0.161, 2.115, 8.378], [3.817, 0.257, 4.193], [10.057, 8.161, 2.092], [2.622, 8.015, 10.204], [1.727, 2.144, 5.661], [5.704, 4.629, 2.88], [7.43, 7.409, 3.454], [5.119, 8.936, 5.224], [2.838, 3.497, 2.283], [7.815, 4.047, 4.999], [1.503, 9.251, 4.264], [7.7, 8.489, 11.174], [0.125, 2.265, 0.213], [0.329, 5.567, 10.997], [2.948, 0.497, 1.075], [8.646, 2.063, 1.917]], "O": [[4.423, 7.644, 9.471], [5.633, 10.993, 4.783], [7.754, 10.818, 7.016], [1.699, 0.82, 7.264], [4.683, 3.732, 1.358], [2.174, 2.407, 0.703], [8.005, 8.776, 1.981], [1.444, 4.795, 1.493], [0.455, 6.676, 7.094], [9.308, 7.742, 7.117], [6.413, 6.216, 1.758], [10.89, 2.318, 2.219], [7.636, 3.08, 6.661], [9.542, 1.51, 0.193], [6.8, 6.645, 7.759], [0.47, 0.985, 9.969], [9.716, 2.757, 8.623], [10.682, 9.49, 8.741], [9.396, 8.0, 4.084], [10.156, 5.895, 9.637], [10.135, 4.356, 0.566], [3.25, 9.847, 5.229], [6.339, 1.266, 9.285], [4.206, 7.232, 5.77], [5.568, 8.437, 3.235], [3.472, 1.64, 2.734], [6.037, 3.271, 4.296], [2.784, 8.369, 2.984], [2.897, 9.655, 0.174], [9.678, 8.787, 0.18], [5.852, 9.22, 0.375], [4.28, 3.441, 9.839], [2.337, 5.769, 10.129], [3.657, 1.685, 5.549], [0.665, 7.569, 10.233], [7.038, 3.968, 10.738], [0.806, 3.654, 9.989], [7.574, 6.619, 10.715], [5.462, 9.06, 7.291], [9.04, 6.352, 2.211], [3.749, 5.319, 7.75], [0.85, 0.353, 1.215], [11.28, 9.626, 2.894], [0.308, 7.009, 1.37], [3.598, 5.35, 3.143], [6.919, 1.387, 1.095], [9.122, 0.359, 2.996], [1.803, 3.576, 4.172], [1.549, 3.435, 7.275], [7.105, 8.428, 5.296], [7.534, 9.365, 9.387], [3.347, 7.135, 0.799], [6.804, 5.733, 4.341], [1.767, 11.221, 3.805], [2.125, 9.416, 8.806], [10.56, 0.486, 7.535], [0.036, 1.397, 4.868], [7.576, 3.882, 2.097], [4.217, 10.659, 2.301], [4.305, 0.827, 11.064], [8.946, 2.843, 3.97], [0.864, 6.94, 4.159], [9.569, 5.333, 5.277], [0.398, 9.252, 5.934]], "Sr": [[8.226, 4.636, 8.583], [5.052, 10.325, 9.57], [8.708, 0.486, 9.26], [6.787, 10.759, 2.559], [0.275, 10.04, 10.912], [2.426, 5.56, 5.703], [10.756, 4.468, 3.219], [9.121, 1.002, 5.684], [5.081, 5.647, 10.958], [5.862, 1.478, 6.763]]}}, "structure_relaxed_by_dft": {"cubic_cell_side_angstrom": 11.291, "positions_angstrom": {"Hf": [[10.706, 7.463, 8.589], [4.315, 8.758, 1.598], [0.721, 10.351, 7.538], [7.54, 8.87, 7.296], [2.086, 6.564, 2.371], [5.746, 2.28, 10.856], [4.925, 6.963, 7.603], [2.685, 4.164, 8.987], [8.188, 5.17, 0.708], [11.17, 0.48, 3.023], [10.424, 7.08, 5.541], [0.161, 2.113, 8.343], [3.804, 0.266, 4.182], [10.03, 8.138, 2.092], [2.618, 7.995, 10.178], [1.705, 2.127, 5.621], [5.704, 4.605, 2.883], [7.412, 7.392, 3.451], [5.101, 8.922, 5.206], [2.836, 3.487, 2.256], [7.825, 4.045, 5.005], [1.496, 9.228, 4.261], [7.679, 8.471, 11.142], [0.115, 2.261, 0.19], [0.342, 5.553, 10.981], [2.935, 0.489, 1.061], [8.637, 2.061, 1.902]], "O": [[4.422, 7.631, 9.445], [5.62, 10.967, 4.767], [7.714, 10.79, 7.001], [1.677, 0.812, 7.218], [4.69, 3.702, 1.337], [2.158, 2.396, 0.688], [7.991, 8.751, 1.974], [1.444, 4.792, 1.47], [0.46, 6.667, 7.117], [9.28, 7.732, 7.109], [6.399, 6.195, 1.756], [10.861, 2.313, 2.2], [7.668, 3.049, 6.656], [9.537, 1.431, 0.192], [6.789, 6.615, 7.723], [0.51, 0.975, 9.925], [9.703, 2.751, 8.696], [10.639, 9.486, 8.736], [9.382, 7.981, 4.084], [10.11, 5.88, 9.647], [10.111, 4.317, 0.573], [3.233, 9.822, 5.22], [6.323, 1.272, 9.263], [4.202, 7.2, 5.731], [5.55, 8.416, 3.222], [3.455, 1.64, 2.722], [6.041, 3.249, 4.311], [2.769, 8.367, 2.967], [2.892, 9.644, 0.175], [9.658, 8.737, 0.166], [5.845, 9.218, 0.383], [4.267, 3.436, 9.814], [2.338, 5.767, 10.099], [3.647, 1.698, 5.54], [0.663, 7.553, 10.219], [7.023, 3.958, 10.716], [0.812, 3.66, 9.965], [7.544, 6.604, 10.686], [5.439, 9.029, 7.266], [9.029, 6.326, 2.217], [3.74, 5.305, 7.733], [0.854, 0.347, 1.216], [11.258, 9.606, 2.883], [0.314, 6.992, 1.38], [3.601, 5.327, 3.129], [6.898, 1.393, 1.094], [9.093, 0.359, 2.989], [1.784, 3.568, 4.137], [1.538, 3.431, 7.237], [7.094, 8.407, 5.277], [7.512, 9.333, 9.355], [3.337, 7.124, 0.796], [6.802, 5.711, 4.334], [1.749, 11.224, 3.839], [2.107, 9.397, 8.782], [10.514, 0.502, 7.499], [11.284, 1.417, 4.844], [7.554, 3.869, 2.083], [4.205, 10.643, 2.301], [4.295, 0.828, 11.026], [8.925, 2.846, 3.943], [0.878, 6.94, 4.169], [9.57, 5.325, 5.282], [0.355, 9.216, 5.915]], "Sr": [[8.206, 4.607, 8.571], [5.041, 10.307, 9.536], [8.68, 0.483, 9.225], [6.77, 10.74, 2.547], [0.269, 10.017, 10.898], [2.425, 5.531, 5.689], [10.741, 4.457, 3.218], [9.064, 0.958, 5.633], [5.072, 5.637, 10.923], [5.847, 1.503, 6.745]]}}, "run_times": ["melt and quench on the learned potential PET-MAD-S 1.6 (with VASP's single points, to correct its pressure), 6 runs (99 to 101 atoms): 4,610 to 14,285 s each on 4 vCPUs (AMD EPYC, Intel Xeon).", "r²SCAN+rVV10 relaxation in VASP, 6 runs (99 to 101 atoms): 365 to 992 s each on 16 vCPUs (AMD EPYC, Intel Xeon).", "r²SCAN response to a field in VASP, 4 runs (99 to 101 atoms): 982 to 2,547 s each on 16 vCPUs (AMD EPYC, Intel Xeon).", "r²SCAN+rVV10 force constants in VASP, 4 runs (99 to 101 atoms): 506 to 1,277 s each on 16 vCPUs (AMD EPYC, Intel Xeon).", "r²SCAN+rVV10 elastic constants in VASP, 6 runs (99 to 101 atoms): 812 to 1,486 s each on 16 vCPUs (AMD EPYC, Intel Xeon).", "HSE06 levels in VASP, 4 runs (99 to 101 atoms): 282 to 430 s each on 16 vCPUs (AMD EPYC, Intel Xeon).", "r²SCAN optical spectrum in VASP, 4 runs (99 to 101 atoms): 776 to 1,278 s each on 16 vCPUs (AMD EPYC, Intel Xeon)."]}